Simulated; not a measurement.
{"formula": "RbLiThCl6", "space_group": "P-31c", "property": "band gap", "method": {"name": "HSE06, without phonons or spin–orbit coupling, but for the values that name the coupling", "program": "dft"}, "notes": ["HSE06's band edges were sought on its k-mesh, at points where the ground state's bands lie at or near their edges, and where its own levels pointed to a narrower gap. So a place that symmetry doesn't fix is usually taken from those bands, and is only rough.", "The change that spin–orbit coupling makes to the gap is from HSE06 made self-consistent with it.", "Coordinates of k are in the reciprocal axes of the conventional cell."], "values": {"band_gap_eV": 6.71, "gap_type": "indirect, but nearly direct", "valence_top_at": "M", "conduction_bottom_at": "near k = (0.67, −0.33, 0.19)", "least_direct_gap_eV": 6.73, "least_direct_gap_at": "M", "band_gap_with_spin_orbit_eV": 6.63, "least_direct_gap_with_spin_orbit_eV": 6.65}, "structure": {"cell": {"a": 6.815, "c": 14.181}, "sites": [["Rb", "2b", 0, 0, 0], ["Li", "2c", "1/3", "2/3", 0.25], ["Th", "2d", "2/3", "1/3", 0.25], ["Cl", "12i", 0.012, 0.3758, 0.1431]], "relaxed_in": "r²SCAN+rVV10", "starting_structure": "a calculated one from the Alexandria database"}, "ground_state": {"method": "r²SCAN+rVV10", "program": "dft", "energy_above_hull_meV_per_atom": 57, "band_gap_eV": 5.36, "band_gap_with_spin_orbit_eV": 5.26, "magnetic_order": "none"}, "notes_on_the_results": {"on_the_method": {"known_error": "In our tests on 19 halides to which it gave over 6 eV, HSE06 was 2 eV narrower than the measured gap on average."}}, "run_times": {"this_property": ["HSE06 single point with band energies, 2 runs (18 atoms, 12 k-points): 21 s (bands at 1 k-point) and 22 s (bands at 4 k-points) on 16 vCPUs.", "HSE06+SOC single point with band energies (18 atoms, 12 k-points, bands at 1 k-point): 88 s on 32 vCPUs (Intel Xeon).", "Together these used 58 vCPU-minutes."]}}